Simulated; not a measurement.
{"formula": "Th2N3H", "space_group": "P3m1", "property": "electric field gradients and quadrupole couplings", "method": {"name": "r²SCAN", "program": "dft", "known_error": "In our tests on 74 crystals, 83 quadrupole couplings of various elements lay typically 10% from the measured ones, and within 25% four times in five, though small ones can be far off."}, "notes": ["The gradients are for atoms at rest. Vzz is the tensor's principal value of largest size. A coupling is the size of eQVzz/h, for the isotope's tabulated quadrupole moment Q (Stone, IAEA, INDC(NDS)-0833, 2021). A site's number counts its element's sites in the structure's order.", "Spin–orbit coupling is left out, which can move the gradients at and beside Th. In our tests it moved some heavy elements' by next to nothing, and Bi's in Bi₂Se₃ by over half.", "We haven't compared a gradient at Th1 and Th2 with measurement, so the known error doesn't cover it.", "Our tests had no ²H, and no ¹⁴N in a molecule. Where water or a CH₃, NH₃ or NH₄ group turns, a measured coupling is an average, and can be far smaller.", "The remaining notes are on the crystal's structure and ground state.", "The gap in r²SCAN is typically 20 to 30% too narrow, by our tests."], "structure": {"cell": {"a": 4.016, "c": 6.156}, "sites": [["Th", "1a", 0, 0, 0], ["Th", "1b", "1/3", "2/3", 0.4784], ["N", "1a", 0, 0, 0.3745], ["N", "1b", "1/3", "2/3", 0.0798], ["N", "1c", "2/3", "1/3", 0.7132], ["H", "1c", "2/3", "1/3", 0.8796]], "relaxed_in": "r²SCAN", "starting_structure": "a calculated one from the Materials Project"}, "values": {"sites": {"Th1": {"Vzz_1e21_V_per_m2": 16.7, "asymmetry": 0.0, "isotope": "229Th", "quadrupole_coupling_size_MHz": 1257, "highest_NQR_line_MHz": 377}, "Th2": {"Vzz_1e21_V_per_m2": 24.2, "asymmetry": 0.0, "isotope": "229Th", "quadrupole_coupling_size_MHz": 1824, "highest_NQR_line_MHz": 547}, "N1": {"Vzz_1e21_V_per_m2": -0.51, "asymmetry": 0.0, "Vzz_axis": "along c (towards a neighbouring Th)", "isotope": "14N", "quadrupole_coupling_size_MHz": 0.25, "highest_NQR_line_MHz": 0.188}, "N2": {"Vzz_1e21_V_per_m2": 0.41, "asymmetry": 0.0, "Vzz_axis": "along c (towards a neighbouring Th)", "isotope": "14N", "quadrupole_coupling_size_MHz": 0.202, "highest_NQR_line_MHz": 0.152}, "N3": {"Vzz_1e21_V_per_m2": 6.75, "asymmetry": 0.0, "Vzz_axis": "along c (towards a neighbouring H)", "isotope": "14N", "quadrupole_coupling_size_MHz": 3.34, "highest_NQR_line_MHz": 2.5}, "H": {"Vzz_1e21_V_per_m2": 3.78, "asymmetry": 0.0, "isotope": "2H", "quadrupole_coupling_size_MHz": 0.261, "highest_NQR_line_MHz": 0.196}}}, "ground_state": {"method": "r²SCAN", "program": "dft", "energy_above_hull_meV_per_atom": 24, "magnetic_order": "none"}, "notes_on_the_results": {"notes": ["By Löwdin's projections, N1's p orbital along the axis of Vzz holds 1.37 electrons, and the two across it 1.36 each on average; N2's p orbital along the axis of Vzz holds 1.37 electrons, and the two across it 1.36 each on average; N3's p orbital along the axis of Vzz holds 1.20 electrons, and the two across it 1.53 each on average. These counts move charge from anions to cations, so they compare only between sites with like neighbours, and to about 0.03 electron. In our tests such counts followed large changes of a gradient, but not always those of about 10%."]}, "run_times": {"this_property": ["r²SCAN single point with electric field gradients (6 atoms, 450 k-points): 15 s on 4 vCPUs (Intel Xeon).", "r²SCAN single point (6 atoms, 450 k-points): 17 s on 4 vCPUs (Intel Xeon).", "Together these used 2.1 vCPU-minutes."]}}